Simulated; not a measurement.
{"material": "amorphous SiO₂/largely crystalline HfO₂ with an oxide layer of 50% Be and 50% Tm", "family": "dipole layers between amorphous silica and largely crystalline hafnia", "design": {"dopant": "Be", "codopant": "Tm", "share": 50}, "added_cations_1e14_per_cm2": {"Be": 3.63, "Tm": 3.63}, "method": "Learned potentials made this structure. NEP89 quenched the two films, and PET-MAD relaxed them, and then, with every mass set to 25 u, melted the middle of the stack at 5000 K, held it at 3200 K for 4.5 ps, cooled it to 1400 K in 9 ps and then to 100 K, and relaxed it. r²SCAN in our DFT code at 500 eV (PAW, Γ point, dipole correction) then relaxed it for up to 12 steps, towards 0.12 eV/Å. Atoms tagged 0 stayed where the potentials put them, and those tagged 2 moved as one body. The undoped stacks' and crystalline oxides' values were calculated beforehand in our DFT code, with the same PAW files. A threshold shift is the vacuum step of a blank, which is the same stack with a layer of HfO₂, less this stack's. The learned potential is poor for open 4f shells, so it melted Lu in place of Tm, and only the DFT relaxation tells the two apart. There Tm is trivalent, with its 4f electrons held in the core, so their levels are left out of the gap.", "check_against_measurements": "This method missed its check: for six elements, differences between mean shifts were 0.32 V off, where 0.25 was allowed and predicting no change gives 0.44. That supports a large change's direction, and not its size. The other quantities are unchecked. No measured shift was compared for Be. No measured shift was compared for Tm.", "limits": "There is no silicon channel, gate metal or fixed charge, and the layer was put at the interface by hand. The potentials have no explicit long-range electrostatics. PET-MAD's energies favour large dipoles more than r²SCAN's do, so it probably exaggerates differences between layers. The slab's free faces can set its gap. The melt's height is fixed by an assumed volume for each oxide, which the added thickness mostly repeats.", "note": "This is one small glass. Its step scatters from glass to glass by 0.6 to 1.2 V, depending on the layer, so only the mean of many is a prediction. A state's shares are as our DFT code divides it among the atoms, and another division would give other shares.", "caution": "Some of these results are doubtful; see the notes after them.", "zero_of_the_shifts": "The blank only adds HfO₂ to HfO₂, which should shift nothing, yet its vacuum step lies 0.26 ± 0.05 V from that of the stack with no layer, for an unknown cause. So the zero of these shifts is unsure by about that much, and those from the blank were mostly more negative than the measured ones. This layer's mean shift is negative from the blank and positive from the stack with no layer, so the calculation doesn't show which way it moves a threshold.", "threshold_shift_of_all_cells_V": {"mean": -0.06, "standard_error": 0.083, "cells": 127, "mean_from_the_stack_with_no_layer": 0.203}, "r2SCAN": {"vacuum_step_hafnia_less_silica_eV": -0.982, "slab_gap_eV": 4.028, "highest_filled_state_shares": {"O": 0.94, "Si": 0.0, "Hf": 0.06, "Be": 0.0, "Tm": 0.0}, "lowest_empty_state_shares": {"O": 0.4, "Si": 0.0, "Hf": 0.59, "Be": 0.0, "Tm": 0.0}, "threshold_shift_V": -0.859, "largest_force_left_eV_per_angstrom": 0.074, "dopants": {"Be": {"effective_coordination_number": 3.57, "oxygen_bond_angstrom": 1.632, "share_of_its_oxygens_on_Si": 0.38, "share_of_its_oxygens_on_Hf": 0.69}, "Tm": {"effective_coordination_number": 4.73, "oxygen_bond_angstrom": 2.171, "share_of_its_oxygens_on_Si": 0.53, "share_of_its_oxygens_on_Hf": 0.47}}, "Si_O_Si_bridges": 41, "oxygens_on_one_Si": 14, "O_O_bonds": 0}, "structure_from_the_learned_potentials": {"cell_angstrom": [10.5, 10.5, 29.0], "elements": "O Si O Si O O Si Si O Si O Si O O O O Si O O O O Si Si O O O Si O O O O O Si O O O O Si O O O O Si O O Si Si Si O O O Si O O Si O O O O O O Si Si O O O O O Si Si Si Si O Hf O O Hf O O O Hf Hf O O O Hf O Hf O Hf O O Hf O O O O Hf O O O O O Hf Hf O O Hf Hf O O Hf Hf O Hf O O Hf O O O O O O O O Hf O Hf O Hf O O O O O O Hf O O O Hf Hf Hf O Be O O O Tm O O O Be Tm Tm Be Tm O O Be O", "tags": "001110000111110001010111100110010101011101101011111100110110000000000011112222222112121111212222121111112121222222222121111222211122121211112111111111111111111111", "positions_angstrom": [[10.264, 2.8, 5.715], [2.263, 7.018, 7.259], [10.228, 4.334, 11.984], [8.98, 9.0, 16.615], [3.671, 6.707, 11.248], [3.798, 2.827, 8.504], [10.419, 5.594, 7.755], [8.931, 3.667, 6.224], [3.517, 6.931, 6.256], [4.914, 5.572, 11.228], [5.344, 1.686, 10.277], [4.088, 2.684, 10.095], [9.21, 6.48, 10.909], [7.263, 10.416, 10.77], [2.628, 7.058, 8.84], [5.298, 7.05, 8.08], [6.586, 6.3, 8.672], [4.277, 8.916, 13.81], [7.691, 7.498, 8.737], [8.582, 6.396, 14.5], [1.378, 5.684, 7.076], [1.266, 1.639, 14.831], [7.453, 9.687, 12.208], [9.149, 2.563, 10.227], [0.925, 0.328, 11.302], [4.754, 1.205, 6.563], [3.985, 2.627, 6.9], [8.889, 10.165, 12.927], [1.524, 2.088, 13.265], [5.816, 10.239, 8.533], [1.142, 0.468, 6.345], [2.774, 2.11, 10.851], [9.658, 3.0, 8.785], [6.24, 10.195, 13.202], [2.437, 2.69, 6.351], [1.649, 8.939, 13.976], [10.167, 6.987, 8.531], [8.99, 3.303, 11.688], [4.339, 4.162, 10.712], [7.586, 8.106, 12.269], [7.506, 3.908, 5.437], [1.737, 8.444, 10.87], [5.756, 0.098, 10.132], [3.308, 9.922, 7.655], [3.368, 2.24, 18.806], [5.055, 7.336, 6.493], [0.72, 9.593, 10.282], [9.109, 7.537, 9.624], [6.174, 5.946, 10.218], [10.368, 0.708, 14.733], [9.701, 8.939, 10.215], [0.086, 5.845, 11.664], [1.452, 8.335, 6.751], [1.031, 9.946, 8.752], [2.347, 7.038, 10.369], [3.242, 0.288, 12.75], [5.306, 8.948, 6.269], [1.333, 5.833, 10.652], [5.406, 5.756, 12.727], [5.923, 6.235, 5.627], [10.247, 4.506, 8.937], [1.723, 9.815, 7.33], [6.281, 4.722, 6.199], [6.855, 5.044, 7.688], [4.933, 3.802, 6.271], [8.547, 2.899, 7.606], [9.44, 5.187, 6.534], [0.447, 2.175, 8.2], [0.943, 2.064, 6.63], [4.836, 10.209, 7.228], [2.13, 1.211, 12.028], [9.04, 1.039, 13.839], [2.722, 7.372, 18.122], [0.122, 3.728, 17.462], [0.502, 6.23, 23.499], [0.497, 8.672, 23.561], [9.252, 2.284, 23.138], [2.248, 6.279, 21.54], [3.998, 6.229, 23.498], [2.249, 1.032, 21.556], [2.248, 7.525, 23.13], [4.734, 3.579, 18.358], [9.272, 2.18, 12.782], [9.249, 9.004, 21.748], [4.3, 9.215, 16.339], [5.751, 2.284, 23.138], [0.401, 7.326, 19.275], [6.85, 9.357, 18.616], [5.461, 5.517, 17.668], [2.0, 5.918, 19.328], [5.746, 6.283, 21.54], [6.146, 2.573, 19.115], [0.501, 4.866, 22.022], [2.249, 3.75, 21.741], [7.5, 8.672, 23.563], [0.5, 3.428, 23.557], [6.364, 0.052, 16.731], [9.249, 7.528, 23.131], [6.113, 7.333, 15.65], [4.037, 5.131, 19.832], [7.552, 7.721, 19.783], [0.261, 4.905, 19.879], [5.104, 0.101, 19.054], [1.764, 1.221, 19.491], [3.999, 10.118, 22.039], [2.52, 0.701, 15.302], [9.252, 6.28, 21.544], [4.286, 7.166, 16.773], [7.501, 10.12, 22.041], [5.751, 3.754, 21.743], [7.501, 0.986, 23.516], [2.25, 2.282, 23.139], [0.499, 10.118, 22.039], [9.253, 3.75, 21.739], [7.503, 4.866, 22.02], [0.503, 0.985, 23.515], [3.998, 8.67, 23.559], [9.151, 6.357, 19.405], [4.001, 0.984, 23.514], [8.181, 9.187, 15.227], [5.341, 8.006, 18.544], [0.715, 10.095, 19.902], [8.18, 7.81, 17.42], [5.751, 9.008, 21.751], [7.503, 3.429, 23.553], [5.75, 1.036, 21.556], [5.749, 7.526, 23.13], [8.732, 2.401, 17.371], [5.999, 9.256, 15.053], [3.226, 6.494, 15.335], [3.999, 4.866, 22.022], [2.248, 9.004, 21.748], [7.497, 5.14, 19.846], [9.25, 1.031, 21.558], [9.267, 5.335, 17.502], [7.498, 6.231, 23.494], [0.836, 2.868, 15.817], [4.216, 0.544, 17.306], [2.409, 0.025, 18.03], [7.14, 4.152, 15.812], [3.999, 3.427, 23.555], [7.068, 2.27, 16.33], [7.698, 5.99, 16.153], [5.937, 6.392, 19.526], [1.875, 4.593, 17.864], [6.101, 1.159, 19.894], [0.519, 6.745, 12.933], [7.399, 0.132, 19.961], [7.765, 1.426, 14.73], [7.484, 6.031, 12.638], [4.795, 9.658, 10.986], [9.052, 10.2, 17.729], [7.644, 4.092, 11.873], [2.795, 10.012, 14.148], [10.108, 8.411, 14.01], [1.142, 8.858, 18.079], [9.404, 1.221, 18.065], [2.881, 7.303, 13.512], [10.477, 8.526, 16.241], [0.2, 2.03, 18.621], [4.577, 9.884, 12.504], [4.978, 2.382, 16.671]]}, "structure_after_r2SCAN": {"cell_angstrom": [10.5, 10.5, 29.0], "elements": "O Si O Si O O Si Si O Si O Si O O O O Si O O O O Si Si O O O Si O O O O O Si O O O O Si O O O O Si O O Si Si Si O O O Si O O Si O O O O O O Si Si O O O O O Si Si Si Si O Hf O O Hf O O O Hf Hf O O O Hf O Hf O Hf O O Hf O O O O Hf O O O O O Hf Hf O O Hf Hf O O Hf Hf O Hf O O Hf O O O O O O O O Hf O Hf O Hf O O O O O O Hf O O O Hf Hf Hf O Be O O O Tm O O O Be Tm Tm Be Tm O O Be O", "tags": "001110000111110001010111100110010101011101101011111100110110000000000011112222222112121111212222121111112121222222222121111222211122121211112111111111111111111111", "positions_angstrom": [[10.264, 2.8, 5.715], [2.263, 7.018, 7.259], [10.143, 4.222, 11.92], [8.524, 8.701, 16.519], [3.629, 6.669, 11.242], [3.798, 2.827, 8.504], [10.419, 5.594, 7.755], [8.931, 3.667, 6.224], [3.517, 6.931, 6.256], [4.849, 5.525, 11.198], [5.207, 1.618, 10.323], [3.987, 2.648, 10.108], [9.153, 6.374, 10.811], [7.086, 10.314, 10.8], [2.628, 7.058, 8.84], [5.298, 7.05, 8.08], [6.586, 6.3, 8.672], [3.939, 8.697, 13.696], [7.691, 7.498, 8.737], [8.308, 6.137, 14.452], [1.378, 5.684, 7.076], [1.01, 1.419, 14.847], [7.248, 9.515, 12.194], [9.174, 2.449, 10.192], [0.824, 0.308, 11.282], [4.754, 1.205, 6.563], [3.985, 2.627, 6.9], [8.659, 10.045, 12.887], [1.37, 1.962, 13.328], [5.816, 10.239, 8.533], [1.142, 0.468, 6.345], [2.672, 2.113, 10.907], [9.658, 3.0, 8.785], [5.969, 9.885, 13.153], [2.437, 2.69, 6.351], [1.351, 8.803, 13.922], [10.167, 6.987, 8.531], [8.925, 3.155, 11.645], [4.247, 4.138, 10.68], [7.541, 7.955, 12.182], [7.506, 3.908, 5.437], [1.668, 8.401, 10.868], [5.611, 0.038, 10.129], [3.308, 9.922, 7.655], [2.808, 1.778, 18.584], [5.055, 7.336, 6.493], [0.672, 9.57, 10.269], [9.09, 7.517, 9.609], [6.13, 5.914, 10.204], [10.144, 0.464, 14.66], [9.662, 8.91, 10.211], [-0.012, 5.734, 11.596], [1.452, 8.335, 6.751], [1.031, 9.946, 8.752], [2.316, 7.017, 10.36], [3.083, 0.183, 12.747], [5.306, 8.948, 6.269], [1.316, 5.802, 10.691], [5.372, 5.62, 12.688], [5.923, 6.235, 5.627], [10.247, 4.506, 8.937], [1.723, 9.815, 7.33], [6.281, 4.722, 6.199], [6.855, 5.044, 7.688], [4.933, 3.802, 6.271], [8.547, 2.899, 7.606], [9.44, 5.187, 6.534], [0.447, 2.175, 8.2], [0.943, 2.064, 6.63], [4.836, 10.209, 7.228], [2.011, 1.168, 12.05], [8.833, 0.902, 13.791], [2.242, 6.905, 18.053], [-0.347, 3.362, 17.519], [-0.045, 5.714, 23.408], [-0.05, 8.156, 23.47], [8.704, 1.768, 23.047], [1.701, 5.763, 21.45], [3.45, 5.713, 23.407], [1.702, 0.516, 21.466], [1.701, 7.009, 23.039], [4.19, 3.144, 18.273], [9.168, 2.07, 12.786], [8.701, 8.488, 21.657], [3.872, 8.801, 16.254], [5.204, 1.768, 23.047], [-0.099, 6.839, 19.249], [6.32, 8.934, 18.484], [4.897, 5.088, 17.604], [1.513, 5.469, 19.258], [5.198, 5.767, 21.449], [5.541, 2.136, 19.124], [-0.046, 4.351, 21.932], [1.702, 3.234, 21.65], [6.953, 8.156, 23.472], [-0.048, 2.913, 23.466], [5.897, -0.274, 16.565], [8.702, 7.012, 23.04], [5.702, 6.967, 15.604], [3.502, 4.648, 19.774], [7.045, 7.248, 19.638], [-0.262, 4.373, 19.729], [4.601, -0.331, 18.891], [1.279, 0.718, 19.387], [3.452, 9.603, 21.948], [2.272, 0.468, 15.308], [8.705, 5.764, 21.453], [3.838, 6.768, 16.711], [6.953, 9.604, 21.95], [5.204, 3.239, 21.652], [6.953, 0.471, 23.425], [1.702, 1.766, 23.048], [-0.048, 9.603, 21.948], [8.706, 3.234, 21.648], [6.955, 4.35, 21.929], [-0.045, 0.469, 23.424], [3.45, 8.154, 23.468], [8.627, 5.907, 19.339], [3.453, 0.468, 23.423], [7.775, 8.903, 15.108], [4.835, 7.566, 18.489], [0.192, 9.617, 19.808], [7.733, 7.495, 17.292], [5.203, 8.492, 21.66], [6.956, 2.913, 23.462], [5.203, 0.52, 21.466], [5.201, 7.01, 23.039], [8.215, 2.083, 17.358], [5.605, 8.886, 14.984], [2.785, 6.193, 15.22], [3.452, 4.35, 21.931], [1.701, 8.489, 21.657], [6.978, 4.672, 19.757], [8.703, 0.515, 21.467], [8.798, 4.975, 17.425], [6.95, 5.716, 23.403], [0.465, 2.558, 15.86], [3.703, 0.177, 17.138], [1.954, -0.489, 17.964], [6.717, 3.858, 15.682], [3.451, 2.911, 23.464], [6.637, 1.978, 16.197], [7.331, 5.676, 16.024], [5.422, 5.923, 19.44], [1.45, 4.169, 17.8], [5.54, 0.682, 19.804], [0.274, 6.62, 12.902], [6.85, -0.37, 19.885], [7.524, 1.239, 14.633], [7.431, 5.854, 12.502], [4.589, 9.581, 10.892], [8.551, 9.885, 17.634], [7.552, 3.908, 11.731], [2.552, 9.8, 14.062], [9.795, 8.293, 13.945], [0.643, 8.381, 18.038], [8.899, 0.874, 18.002], [2.496, 7.101, 13.445], [10.033, 8.245, 16.157], [-0.275, 1.578, 18.555], [4.365, 9.717, 12.434], [4.567, 2.035, 16.574]]}, "notes_on_the_results": {"known_limit": "Where our DFT code holds a lanthanide's 4f shell in the core, it uses pslibrary's PAW files with an added f projector. That projector was set by agreement with VASP, so a repeat in VASP isn't wholly independent. "}, "run_times": ["melt and quench of 2 cells with the learned potential PET-MAD, 64 runs (162 atoms): 2,083 to 5,245 s each on 4 vCPUs (AMD EPYC, Intel Xeon).", "r²SCAN relaxation in our DFT code, 128 runs (162 atoms): 116 to 1,040 s each on 16 vCPUs (AMD EPYC, Intel Xeon).", "HSE06 single point in our DFT code, 4 runs (162 atoms): 441 to 1,067 s each on 16 vCPUs (AMD EPYC, Intel Xeon)."]}